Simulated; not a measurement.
{"formula": "GeTe2", "space_group": "C2/c", "property": "surface energy and work function", "of": {"face": "(1 0 0)", "termination": "Te, with Ge at 1.30 Å beneath it as cut"}, "method": {"name": "r²SCAN+rVV10 on a slab", "program": "dft", "known_error": "In our r²SCAN tests, work functions were 0.2 eV too low on average and up to 0.7 (37 faces of 16 crystals), and five elements' mean surface energies within 21% of measurement; compounds' are untested."}, "notes": ["The surface stress is rough: in our test on one face of a metal, it went from 0.8 to 1.9 N/m with the mesh and the thickness.", "Layers, chains or molecules can stay where the learned potential left them, with forces under the limit, so the outer atoms' moves are unsure.", "The cut breaks no bond between nearest neighbours.", "The slab is bare and stoichiometric. A learned potential (PET-OMat) chose its cut and starting positions, from which r²SCAN+rVV10 relaxed it. A reconstruction may have been missed, and no other thickness was tried.", "The values leave out spin–orbit coupling."], "caution": "Some of these results are doubtful; see the notes after them.", "values": {"surface_energy_J_per_m2": 0.18, "work_function_eV": null, "tensile_surface_stress_averaged_over_directions_N_per_m": 0.0, "outer_atoms_move_out_from_slab_middle_A": {"Te": 0.1}}, "structure": {"cell": {"a": 11.08, "b": 6.756, "c": 6.626, "beta": 122.22}, "sites": [["Ge", "4e", 0, -0.0011, 0.25], ["Te", "8f", 0.1389, 0.2271, 0.6222]], "relaxed_in": "r²SCAN+rVV10", "starting_structure": "a calculated one from the Alexandria database", "slab": {"atoms": 18, "thickness_A": 14.1, "surface_cell": {"a": 6.63, "b": 6.76, "gamma": 90.0}}}, "ground_state": {"method": "r²SCAN+rVV10", "program": "dft", "energy_above_hull_meV_per_atom": 60, "magnetic_order": "none"}, "notes_on_the_results": {"notes": ["The crystal has next to no gap, but the slab has one of 0.24 eV, and its Fermi level is taken at the middle of that. So its levels are unreliable, and aren't given as values.", "The remaining notes are on the crystal's structure and ground state.", "Another structure of this formula, one built by analogy with a form of GeSe₂, in space group I-42d, whose strongest bonds, judged by their lengths, form a three-dimensional network, lies 35 meV per atom below the crystal."]}, "run_times": {"this_property": ["The learned potential PET-OMat, first guess at the structure, which DFT may not use (6 atoms): 9 s on 4 vCPUs (Intel Xeon).", "The learned potential PET-OMat, screening and relaxations of candidate slabs, 3 runs (at most 112 atoms): from 45 s (1 face) to 3.0 min (13 faces) on 16 vCPUs (AMD EPYC), summing to 4.9 min.", "r²SCAN+rVV10 relaxation in a fixed cell, 5 runs (cell with vacuum): from 24 s (18 atoms, 36 k-points, 5 steps) to 5.5 min (36 atoms, 24 k-points, 10 steps) on 16 vCPUs, summing to 11 min.", "r²SCAN+rVV10 single point, 10 runs: from 13 s (6 atoms, 972 k-points) to 2.1 min (36 atoms, 40 k-points, cell with vacuum) on 16 vCPUs, summing to 7.9 min.", "r²SCAN+rVV10 single point with band energies, 2 runs (18 atoms, cell with vacuum): 62 s (72 k-points, bands at 16 k-points) and 99 s (81 k-points, bands at 20 k-points) on 16 vCPUs (Intel Xeon).", "Together these used 7.0 vCPU-hours.", "These runs were for 5 cuts of its faces together."]}}